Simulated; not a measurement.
{"formula": "Ba2HfSe2S2", "space_group": "I4/mmm", "property": "self-trapping of a carrier as a small polaron", "of": {"carrier": "electron"}, "method": {"name": "r²SCAN+rVV10 supercell at one k-point, searched from several distortions in PBEsol, with the carrier's self-interaction avoided by taking its energy from an orbital of the distorted, neutral cell and its forces from a run with a twentieth of it", "program": "VASP 6.6.1, with our DFT code for the permittivities", "known_error": "In 34 cases in oxides and halides, of which only three were free holes, it agreed with measurement on whether a carrier traps itself."}, "notes": ["A starting distortion around a single atom was calculated for Hf, and for no other element.", "The values leave out spin–orbit coupling.", "The remaining notes are on the crystal's structure and ground state.", "With spin–orbit coupling a gap in r²SCAN+rVV10 is usually too narrow, so it needn't be nearer the real one than the gap without."], "caution": "The crystal's structure or ground state is in some doubt; see the notes after the results.", "structure": {"cell": {"a": 4.939, "c": 16.352}, "sites": [["Ba", "4e", 0, 0, 0.3611], ["Hf", "2a", 0, 0, 0], ["Se", "4e", 0, 0, 0.1644], ["S", "4c", 0, 0.5, 0]], "relaxed_in": "r²SCAN+rVV10", "starting_structure": "a calculated one from the Alexandria database"}, "values": {"trapping_energy_eV": 0.0}, "ground_state": {"method": "r²SCAN+rVV10", "program": "our DFT code", "energy_above_hull_meV_per_atom": 0, "magnetic_order": "none"}, "notes_on_the_results": {"notes": ["The supercell has 56 atoms, and its images lie 9.9 Å apart. In that cell, at one mean-value k-point, away from Γ, VASP relaxed one starting distortion with PBEsol, in which it never bound the electron, and then that one with r²SCAN+rVV10. In r²SCAN+rVV10, at that k-point, the undistorted cell's lowest empty orbital is 84% on Hf and 11% on S, counting only what lies within spheres about the atoms, which would miss much of it if it is s-like.", "No self-trapped electron was found. From the likeliest starting structure it spread too far to count as localised in both functionals, even when the forces that it exerts on the atoms were artificially increased. So the trapping energy is given as 0. A large polaron, wider than the cell, isn't ruled out.", "The remaining notes are on the crystal's structure and ground state.", "At its size, the gap in r²SCAN+rVV10 is typically 20 to 40% too narrow, by our tests, and can be under half the real one."]}, "run_times": {"this_property": ["Our DFT code, r²SCAN single point, 2 runs (7 atoms): 9 s (75 k-points) and 11 s (243 k-points) on 4 vCPUs (AMD EPYC).", "Our DFT code, r²SCAN single point with band energies, 2 runs (7 atoms, 147 k-points): 10 s (bands at 7 k-points) and 16 s (bands at 65 k-points) on 4 vCPUs (AMD EPYC).", "Our DFT code, r²SCAN DFPT Γ-point phonons, permittivity and Born charges with their ground state (7 atoms, 147 k-points, further k-points of its own for the field's response): 24 s on 16 vCPUs (AMD EPYC).", "pydefect, finite-size charge corrections, 2 runs: 2 to 3 s each on 4 vCPUs (Intel Xeon)."]}}